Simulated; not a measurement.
{"material": "amorphous SiO₂/largely crystalline HfO₂ with an oxide layer of Ca, at 3.6×10¹⁴ cations/cm²", "family": "thinner and thicker dipole layers between amorphous silica and largely crystalline hafnia", "design": {"dopant": "Ca", "codopant": null, "share": 50, "cations": 4}, "added_cations_1e14_per_cm2": {"Ca": 3.63}, "method": "Learned potentials made this structure. NEP89 quenched the two films, and PET-MAD relaxed them, and then, with every mass set to 25 u, melted the middle of the stack at 5000 K, held it at 3200 K for 4.5 ps, cooled it to 1400 K in 9 ps and then to 100 K, and relaxed it. r²SCAN at 500 eV (PAW, Γ point, dipole correction) then relaxed it for up to 12 steps, towards 0.12 eV/Å. Atoms tagged 0 stayed where the potentials put them, and those tagged 2 moved as one body. The undoped stacks' and crystalline oxides' values were calculated beforehand in the DFT code, with the same PAW files. A threshold shift is the vacuum step of a blank, which is the same stack with a layer of HfO₂, less this stack's. The blank's layer has as many cations as this one. What HSE06 adds to the blank is taken from a blank with eight. No cell was tested for whether bonds still join the silica to the hafnia.", "check_against_measurements": "At this dose the method failed its check. With La, Al and Y, mean shifts from the blank were 0.165 V off, where predicting no shift gives 0.166, though the three came out in the measured order. From the stack with no layer, which wasn't the check's zero, they were 0.05 V off. The measured values were interpolated or scaled from other doses, and the other elements and quantities are unchecked at this one. No measured shift was compared for Ca.", "limits": "There is no silicon channel, gate metal or fixed charge, and the layer was put at the interface by hand. The potentials have no explicit long-range electrostatics. PET-MAD's energies favour large dipoles more than r²SCAN's do, so it probably exaggerates differences between layers. The slab's free faces can set its gap. The melt's height is fixed by an assumed volume for each oxide, which the added thickness mostly repeats.", "note": "This is one small glass. Its step scatters from glass to glass by 0.6 to 1.2 V, depending on the layer, so only the mean of many is a prediction. A state's shares are as the DFT code divides it among the atoms, and another division would give other shares.", "zero_of_the_shifts": "The blank only adds HfO₂ to HfO₂, which should shift nothing, yet its vacuum step lies 0.21 ± 0.05 V from that of the stack with no layer, for an unknown cause. So the zero of these shifts is unsure by about that much, and those from the blank were mostly more negative than the measured ones.", "threshold_shift_of_all_cells_V": {"mean": -0.455, "standard_error": 0.08, "cells": 128, "mean_from_the_stack_with_no_layer": -0.241}, "r2SCAN": {"vacuum_step_hafnia_less_silica_eV": -0.964, "slab_gap_eV": 4.502, "highest_filled_state_shares": {"O": 0.95, "Si": 0.0, "Hf": 0.04, "Ca": 0.0}, "lowest_empty_state_shares": {"O": 0.39, "Si": 0.0, "Hf": 0.6, "Ca": 0.0}, "threshold_shift_V": -0.632, "largest_force_left_eV_per_angstrom": 0.074, "dopants": {"Ca": {"effective_coordination_number": 5.3, "oxygen_bond_angstrom": 2.362, "share_of_its_oxygens_on_Si": 0.44, "share_of_its_oxygens_on_Hf": 0.78}}, "Si_O_Si_bridges": 43, "oxygens_on_one_Si": 10, "O_O_bonds": 0}, "structure_from_the_learned_potentials": {"cell_angstrom": [10.5, 10.5, 27.0], "elements": "O O Si O O O O O O Si Si O Si Si Si O O O Si O O O Si O O O Si Si O O Si O O O Si O Si O O Si O O O O O Si O Si O Si Si O O Si Si Si O O O O O Si O O O O Si Si O O O O Hf O O Hf Hf O O Hf O O O Hf O O O O O O O O O Hf O O O Hf Hf O O Hf O Hf O O Hf O Hf O Hf O O O Hf O Hf Hf O O O O O Hf Hf O Hf Hf Hf Hf O O O O O O Hf O O O O Hf O O O O O Ca Ca Ca Ca O", "tags": "01111011100000101111101111100001011011100010001001100011011011101101010121122121111122211211222211222111122221212111122222112112111111221122222211111111", "positions_angstrom": [[4.499, 5.243, 7.874], [1.869, 2.392, 9.652], [6.166, 5.014, 11.749], [1.889, 1.578, 14.516], [3.513, 6.736, 9.856], [5.368, 9.921, 7.704], [8.306, 2.374, 14.172], [9.702, 9.135, 11.609], [7.474, 5.645, 10.969], [0.792, 3.009, 8.524], [7.914, 2.068, 6.25], [8.447, 5.785, 8.383], [2.76, 0.124, 5.51], [0.438, 2.083, 5.74], [7.589, 6.473, 9.583], [2.792, 8.955, 5.096], [8.321, 2.403, 10.818], [8.298, 7.855, 9.959], [10.368, 5.029, 13.352], [1.217, 4.332, 13.937], [1.774, 8.114, 11.114], [0.823, 3.657, 5.355], [3.314, 8.167, 10.566], [6.041, 1.352, 9.68], [6.985, 8.742, 12.226], [7.892, 10.361, 10.336], [1.804, 1.704, 11.157], [3.788, 9.513, 7.897], [1.086, 4.467, 7.806], [6.609, 2.054, 5.245], [2.963, 7.455, 5.927], [6.067, 6.81, 9.13], [4.731, 3.863, 5.62], [6.724, 3.66, 12.371], [4.758, 5.859, 9.337], [4.02, 1.155, 5.091], [9.73, 3.135, 11.02], [9.1, 4.95, 14.378], [4.339, 8.22, 11.851], [8.201, 5.135, 6.926], [9.337, 1.757, 5.497], [6.716, 5.608, 6.357], [1.454, 0.101, 11.067], [8.079, 3.522, 6.954], [2.84, 0.066, 7.129], [6.01, 0.874, 8.119], [5.08, 4.792, 10.529], [5.057, 2.26, 5.777], [9.622, 5.495, 6.156], [0.818, 9.278, 11.707], [7.218, 1.245, 10.798], [3.342, 8.028, 7.404], [1.396, 0.926, 5.049], [5.08, 5.308, 6.345], [0.427, 7.801, 14.103], [6.892, 2.427, 13.39], [7.493, 1.018, 7.44], [3.846, 5.198, 16.052], [5.65, 5.894, 12.982], [1.676, 6.366, 5.944], [9.83, 4.461, 11.909], [5.426, 8.941, 12.868], [10.045, 3.377, 9.457], [4.261, 6.503, 5.546], [3.564, 9.393, 9.522], [10.369, 2.241, 15.835], [0.707, 5.04, 6.293], [8.176, 8.984, 11.082], [0.707, 1.94, 7.322], [0.318, 2.158, 11.779], [5.08, 1.998, 7.39], [6.783, 1.143, 12.354], [8.962, 4.707, 20.412], [3.952, 0.06, 15.95], [0.11, 6.625, 13.021], [3.71, 2.121, 21.517], [7.21, 2.122, 21.519], [3.68, 2.632, 15.952], [5.459, 6.07, 21.892], [3.808, 1.395, 14.027], [2.032, 10.318, 18.287], [7.044, 7.797, 16.584], [0.216, 4.629, 16.412], [8.859, 8.991, 16.641], [0.206, 8.844, 20.136], [8.963, 3.265, 21.941], [3.71, 8.843, 20.133], [4.23, 7.881, 16.97], [5.539, 2.521, 14.315], [3.714, 6.122, 19.933], [8.846, 4.873, 18.227], [8.897, 10.162, 18.324], [7.204, 8.842, 20.134], [8.954, 9.956, 20.419], [7.208, 6.123, 19.933], [8.955, 0.822, 21.891], [7.089, 2.662, 16.449], [0.28, 5.955, 17.863], [5.458, 9.96, 20.422], [7.214, 3.593, 20.125], [1.959, 3.263, 21.935], [0.147, 1.054, 17.75], [5.489, 10.207, 18.183], [5.366, 3.723, 16.498], [8.989, 2.184, 17.914], [0.21, 6.124, 19.932], [5.462, 4.71, 20.41], [5.459, 0.825, 21.898], [0.207, 7.366, 21.522], [7.319, 10.354, 16.221], [3.708, 7.368, 21.522], [4.737, 10.347, 13.21], [8.954, 8.511, 21.946], [5.472, 5.146, 18.186], [8.845, 3.584, 15.99], [1.743, 7.269, 17.667], [7.364, 6.163, 17.792], [0.208, 2.12, 21.516], [1.958, 6.068, 21.888], [3.712, 3.592, 20.123], [1.958, 0.821, 21.889], [0.206, 0.873, 19.932], [9.229, 7.334, 17.72], [7.195, 1.192, 17.833], [7.205, 7.367, 21.523], [2.023, 4.862, 18.357], [1.657, 3.263, 15.7], [1.958, 9.955, 20.417], [5.516, 9.215, 16.333], [3.488, 6.2, 17.789], [1.775, 7.44, 14.874], [0.027, 10.133, 16.261], [5.266, 2.326, 18.013], [3.049, 1.932, 12.138], [3.716, 0.873, 19.934], [1.958, 8.51, 21.944], [3.58, 1.182, 17.728], [1.811, 2.234, 17.576], [7.206, 0.873, 19.935], [0.21, 3.593, 20.121], [5.455, 8.514, 21.951], [1.962, 4.707, 20.41], [8.958, 6.07, 21.89], [5.461, 3.267, 21.936], [5.49, 8.225, 14.345], [0.87, 9.26, 13.354], [7.063, 5.109, 16.082], [3.731, 6.454, 14.159], [10.287, 0.918, 14.08], [7.447, 6.627, 14.331], [2.144, 9.033, 16.432], [9.497, 8.062, 14.87]]}, "structure_after_r2SCAN": {"cell_angstrom": [10.5, 10.5, 27.0], "elements": "O O Si O O O O O O Si Si O Si Si Si O O O Si O O O Si O O O Si Si O O Si O O O Si O Si O O Si O O O O O Si O Si O Si Si O O Si Si Si O O O O O Si O O O O Si Si O O O O Hf O O Hf Hf O O Hf O O O Hf O O O O O O O O O Hf O O O Hf Hf O O Hf O Hf O O Hf O Hf O Hf O O O Hf O Hf Hf O O O O O Hf Hf O Hf Hf Hf Hf O O O O O O Hf O O O O Hf O O O O O Ca Ca Ca Ca O", "tags": "01111011100000101111101111100001011011100010001001100011011011101101010121122121111122211211222211222111122221212111122222112112111111221122222211111111", "positions_angstrom": [[4.499, 5.243, 7.874], [1.852, 2.426, 9.636], [6.068, 5.004, 11.698], [1.751, 1.597, 14.371], [3.439, 6.739, 9.778], [5.368, 9.921, 7.704], [8.214, 2.41, 14.074], [9.632, 9.252, 11.548], [7.39, 5.69, 10.976], [0.792, 3.009, 8.524], [7.914, 2.068, 6.25], [8.447, 5.785, 8.383], [2.76, 0.124, 5.51], [0.438, 2.083, 5.74], [7.564, 6.48, 9.57], [2.792, 8.955, 5.096], [8.214, 2.43, 10.698], [8.316, 7.854, 9.902], [10.227, 5.045, 13.18], [1.059, 4.323, 13.747], [1.655, 8.136, 10.964], [0.823, 3.657, 5.355], [3.214, 8.159, 10.49], [5.944, 1.344, 9.674], [6.877, 8.782, 12.025], [7.854, 10.387, 10.186], [1.736, 1.745, 11.125], [3.788, 9.513, 7.897], [1.086, 4.467, 7.806], [6.609, 2.054, 5.245], [2.963, 7.455, 5.927], [6.04, 6.842, 9.12], [4.731, 3.863, 5.62], [6.606, 3.617, 12.258], [4.723, 5.892, 9.313], [4.02, 1.155, 5.091], [9.633, 3.122, 10.908], [8.964, 4.992, 14.209], [4.216, 8.18, 11.784], [8.201, 5.135, 6.926], [9.337, 1.757, 5.497], [6.716, 5.608, 6.357], [1.447, 0.132, 11.058], [8.079, 3.522, 6.954], [2.84, 0.066, 7.129], [6.01, 0.874, 8.119], [5.017, 4.793, 10.465], [5.057, 2.26, 5.777], [9.622, 5.495, 6.156], [0.758, 9.306, 11.625], [7.164, 1.237, 10.731], [3.342, 8.028, 7.404], [1.396, 0.926, 5.049], [5.08, 5.308, 6.345], [0.244, 7.766, 13.931], [6.809, 2.408, 13.296], [7.493, 1.018, 7.44], [3.538, 5.082, 15.842], [5.514, 5.854, 12.93], [1.676, 6.366, 5.944], [9.71, 4.47, 11.743], [5.332, 8.996, 12.681], [9.979, 3.331, 9.355], [4.261, 6.503, 5.546], [3.533, 9.411, 9.506], [10.258, 2.3, 15.686], [0.707, 5.04, 6.293], [8.133, 9.027, 10.964], [0.707, 1.94, 7.322], [0.209, 2.148, 11.681], [5.08, 1.998, 7.39], [6.803, 1.091, 12.3], [8.765, 4.688, 20.149], [3.761, 0.021, 15.702], [-0.05, 6.637, 12.803], [3.514, 2.102, 21.254], [7.014, 2.102, 21.256], [3.554, 2.577, 15.764], [5.263, 6.051, 21.629], [3.681, 1.391, 13.907], [1.841, 10.313, 18.024], [6.849, 7.835, 16.418], [0.096, 4.687, 16.193], [8.657, 9.027, 16.386], [0.01, 8.825, 19.873], [8.766, 3.246, 21.678], [3.513, 8.824, 19.87], [4.018, 7.768, 16.494], [5.447, 2.476, 14.202], [3.518, 6.102, 19.671], [8.674, 4.876, 17.938], [8.699, 10.153, 18.068], [7.008, 8.823, 19.871], [8.758, 9.937, 20.156], [7.012, 6.104, 19.671], [8.759, 0.802, 21.628], [6.966, 2.738, 16.31], [0.124, 6.036, 17.611], [5.261, 9.941, 20.159], [7.018, 3.574, 19.862], [1.763, 3.244, 21.672], [0.004, 1.077, 17.504], [5.268, 10.16, 17.945], [5.209, 3.708, 16.288], [8.833, 2.173, 17.729], [0.014, 6.105, 19.669], [5.266, 4.69, 20.147], [5.262, 0.806, 21.635], [0.01, 7.348, 21.259], [7.113, 10.388, 15.966], [3.512, 7.348, 21.259], [4.625, 10.4, 12.961], [8.758, 8.492, 21.683], [5.273, 5.151, 17.934], [8.74, 3.638, 15.852], [1.613, 7.332, 17.552], [7.182, 6.168, 17.538], [0.012, 2.101, 21.253], [1.762, 6.049, 21.625], [3.516, 3.573, 19.861], [1.762, 0.802, 21.626], [0.01, 0.854, 19.67], [9.052, 7.346, 17.422], [7.039, 1.201, 17.597], [7.008, 7.348, 21.26], [1.835, 4.871, 18.096], [1.562, 3.335, 15.52], [1.762, 9.936, 20.154], [5.33, 9.208, 16.107], [3.301, 6.183, 17.548], [1.498, 7.309, 14.8], [-0.163, 10.157, 16.012], [5.108, 2.297, 17.793], [2.979, 2.042, 12.072], [3.52, 0.854, 19.672], [1.762, 8.491, 21.682], [3.41, 1.167, 17.501], [1.677, 2.251, 17.393], [7.009, 0.854, 19.672], [0.014, 3.574, 19.859], [5.259, 8.495, 21.688], [1.766, 4.688, 20.147], [8.762, 6.051, 21.627], [5.264, 3.248, 21.674], [5.438, 8.297, 14.146], [0.834, 9.207, 13.262], [6.852, 5.158, 15.838], [3.648, 6.572, 14.126], [10.16, 0.954, 13.935], [7.322, 6.651, 14.123], [1.944, 9.03, 16.183], [9.287, 8.097, 14.61]]}, "run_times": ["melt and quench of 2 cells with the learned potential PET-MAD, 64 runs (152 atoms): 1,801 to 5,402 s each on 4 vCPUs (AMD EPYC, Intel Xeon).", "r²SCAN relaxation, 128 runs (152 atoms): 85 to 883 s each on 16 vCPUs (AMD EPYC, Intel Xeon).", "HSE06 single point, 4 runs (152 atoms): 352 to 643 s each on 16 vCPUs (AMD EPYC, Intel Xeon)."]}